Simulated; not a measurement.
{"material": "amorphous Nb₀.₇Ba₀.₃O₂.₀₅ on Ge", "family": "amorphous insulators on silicon, germanium and other cubic channels", "design": {"channel": "Ge", "host": "Nb", "guest": "Ba", "share": 0.3, "nitrogen": 0}, "what": "one periodic stack of amorphous Nb₀.₇Ba₀.₃O₂.₀₅ and Ge(001), with two interfaces", "formula": "Ba12Nb28Ge88O98", "method": "A stack is periodic, with two abrupt interfaces on Ge(001), and has no native oxide, interlayer, hydrogen or fixed charge. The insulator has just enough extra anions to take the electrons of the faces' cut bonds. The insulator was melted and quenched between the faces by the learned potential PET-MAD, with every mass set to 25 u, under restraints that keep the channel whole, its back bonds free of anions, the anions apart and the film unpolarised. Then r²SCAN relaxed it for up to about eight steps at one k-point, with the channel's inner planes held, and lined up the two sides by the potentials at their atoms. The insulator's edges are medians over 6 cells of the glass alone, which PET-MAD quenched and r²SCAN relaxed. They are from PBE0 with 1/ε∞ of exact exchange, in one snapshot of PET-MAD's zero-point and 300 K vibrations. The channel's edges are HSE06's at r²SCAN's lattice, with the valence edge raised as spin–orbit coupling raises r²SCAN's. The code is our DFT code, but for the channel's lattice and spin–orbit shift and the glass's ε∞, which are VASP's.", "check_against_measurements": {"summary": "This method failed its check, against internal photoemission from one group on 12 channels and photoemission from seven groups on silicon. Between channels, a change in the insulator's conduction edge over the channel's valence edge was 0.68 eV off (root mean square), where 0.5 was allowed and predicting no change gives 0.70. A change of insulator was 0.69 eV off for electrons, against 0.64, and 0.87 for holes, against 0.92. Without silica, both were about twice as far off as predicting no change. Against internal photoemission, the conduction edges of insulators other than silica lay 0.5 eV too low on silicon, on average, and 0.5 eV too high on germanium. Barriers for holes were 0.7 eV too high on average, and Al₂O₃'s and HfO₂'s on silicon 0.9 to 2.3 eV too high. Nine of the alloy channels weren't compared, SiGe among them. The channel's gap, which the barrier for electrons subtracts, is unchecked, as are the density, the permittivity and the bonds.", "properties": {}}, "caveats": ["The potential feels no long-range field, and it sets where the ions near the interface end up, and so the interface's dipole. Melting eight pairs again in r²SCAN moved their mean barriers by up to 0.7 eV, and the standard errors leave that out.", "A stack has a gap if r²SCAN gives it over 0.3 eV at its one k-point. The others are averaged in, and the mean is unsound if they are the majority.", "By our own rule, a cell is partly crystallised if its cations' strongest Bragg peak is over half a perfect crystal's. Glassy ones have 0.15 to 0.4 of it, and some lie between.", "The hybrid's gaps of these glasses can miss those of real films by about 2 eV either way. Silica's is 9.9 eV against a measured 8.9 (Afanas'ev and Stesmans, 2000)."], "this_stack": {"electron_barrier_ev": 1.892, "hole_barrier_ev": 3.156, "r2scan_gap_at_one_k_point_ev": 0.855}, "mean_of_all_stacks": {"electron_barrier_ev": 1.734, "hole_barrier_ev": 3.314, "percent_with_a_gap": 100.0}, "partly_crystallised": false, "strongest_bragg_peak_of_the_cations": 0.187, "mean_atom_of_the_channel_faces": {"bonds_to_insulator_anions": 2.062, "bonds_to_insulator_cations": 0.0, "bonds_along_the_face": 0.0, "share_with_under_four_bonds": 0.0}, "largest_force_left_ev_angstrom": 0.534, "quench_ps": 13.8, "structure_from_learned_potential": {"lattice_angstrom": [[11.361, 0.0, 0.0], [0.0, 11.361, 0.0], [0.0, 0.0, 36.6]], "sites_fractional": [["Ge", 0.9817, 0.9773, 0.3949], ["Ge", 0.2746, 0.2836, 0.3869], ["Ge", 0.031, 0.512, 0.3894], ["Ge", 0.234, 0.7243, 0.3867], ["Ge", 0.5279, 0.0151, 0.3893], ["Ge", 0.7307, 0.2281, 0.3944], ["Ge", 0.4744, 0.4987, 0.3865], ["Ge", 0.7526, 0.7788, 0.3904], ["Ge", 0.1303, 0.3792, 0.3466], ["Ge", 0.3796, 0.1266, 0.353], ["Ge", 0.1201, 0.8741, 0.3527], ["Ge", 0.3698, 0.626, 0.3446], ["Ge", 0.625, 0.3765, 0.3544], ["Ge", 0.8792, 0.1244, 0.3542], ["Ge", 0.6287, 0.8826, 0.3464], ["Ge", 0.8716, 0.624, 0.3562], ["Ge", 0.9991, 0.2487, 0.3124], ["Ge", 0.2497, 0.0003, 0.3138], ["Ge", 0.9963, 0.7476, 0.3132], ["Ge", 0.25, 0.5004, 0.3074], ["Ge", 0.502, 0.2517, 0.3126], ["Ge", 0.7567, 0.0075, 0.3105], ["Ge", 0.5016, 0.7533, 0.3101], ["Ge", 0.7511, 0.5, 0.3141], ["Ge", 0.125, 0.125, 0.2716], ["Ge", 0.375, 0.375, 0.2716], ["Ge", 0.125, 0.625, 0.2716], ["Ge", 0.375, 0.875, 0.2716], ["Ge", 0.625, 0.125, 0.2716], ["Ge", 0.875, 0.375, 0.2716], ["Ge", 0.625, 0.625, 0.2716], ["Ge", 0.875, 0.875, 0.2716], ["Ge", 0.0, 0.0, 0.2328], ["Ge", 0.25, 0.25, 0.2328], ["Ge", 0.0, 0.5, 0.2328], ["Ge", 0.25, 0.75, 0.2328], ["Ge", 0.5, 0.0, 0.2328], ["Ge", 0.75, 0.25, 0.2328], ["Ge", 0.5, 0.5, 0.2328], ["Ge", 0.75, 0.75, 0.2328], ["Ge", 0.125, 0.375, 0.194], ["Ge", 0.375, 0.125, 0.194], ["Ge", 0.125, 0.875, 0.194], ["Ge", 0.375, 0.625, 0.194], ["Ge", 0.625, 0.375, 0.194], ["Ge", 0.875, 0.125, 0.194], ["Ge", 0.625, 0.875, 0.194], ["Ge", 0.875, 0.625, 0.194], ["Ge", 0.0, 0.25, 0.1552], ["Ge", 0.25, 0.0, 0.1552], ["Ge", 0.0, 0.75, 0.1552], ["Ge", 0.25, 0.5, 0.1552], ["Ge", 0.5, 0.25, 0.1552], ["Ge", 0.75, 0.0, 0.1552], ["Ge", 0.5, 0.75, 0.1552], ["Ge", 0.75, 0.5, 0.1552], ["Ge", 0.125, 0.125, 0.1164], ["Ge", 0.375, 0.375, 0.1164], ["Ge", 0.125, 0.625, 0.1164], ["Ge", 0.375, 0.875, 0.1164], ["Ge", 0.625, 0.125, 0.1164], ["Ge", 0.875, 0.375, 0.1164], ["Ge", 0.625, 0.625, 0.1164], ["Ge", 0.875, 0.875, 0.1164], ["Ge", 0.9986, 0.0058, 0.0764], ["Ge", 0.2526, 0.2459, 0.0771], ["Ge", 0.0073, 0.4972, 0.0785], ["Ge", 0.2488, 0.7496, 0.0767], ["Ge", 0.5034, 0.0027, 0.0773], ["Ge", 0.7466, 0.2487, 0.076], ["Ge", 0.4999, 0.5004, 0.0772], ["Ge", 0.7494, 0.7499, 0.0782], ["Ge", 0.1287, 0.3708, 0.0388], ["Ge", 0.3861, 0.1316, 0.0381], ["Ge", 0.1277, 0.8822, 0.0393], ["Ge", 0.3734, 0.6222, 0.038], ["Ge", 0.6132, 0.368, 0.0383], ["Ge", 0.8726, 0.1264, 0.0353], ["Ge", 0.6308, 0.8794, 0.0391], ["Ge", 0.8802, 0.6239, 0.0431], ["Ge", 0.9752, 0.2832, 0.9996], ["Ge", 0.279, 0.9851, 0.0031], ["Ge", 0.9854, 0.7661, 0.005], ["Ge", 0.2737, 0.4702, 0.9991], ["Ge", 0.4885, 0.2589, 0.9918], ["Ge", 0.776, 0.9731, 0.9975], ["Ge", 0.4861, 0.7694, 0.0034], ["Ge", 0.7645, 0.4843, 0.0086], ["O", 0.5144, 0.523, 0.8269], ["Nb", 0.0046, 0.9819, 0.5753], ["O", 0.7391, 0.6254, 0.838], ["O", 0.9647, 0.6217, 0.5395], ["O", 0.0268, 0.0244, 0.6425], ["O", 0.3155, 0.7668, 0.4253], ["Ba", 0.5974, 0.4255, 0.7641], ["Nb", 0.8158, 0.9663, 0.6393], ["O", 0.2427, 0.8313, 0.754], ["O", 0.4656, 0.2154, 0.9429], ["O", 0.493, 0.5487, 0.5454], ["O", 0.509, 0.2697, 0.8092], ["O", 0.8963, 0.8474, 0.6708], ["O", 0.8109, 0.5037, 0.481], ["Nb", 0.8475, 0.6213, 0.796], ["O", 0.3763, 0.7267, 0.842], ["Nb", 0.8181, 0.6165, 0.5207], ["O", 0.0804, 0.3931, 0.8766], ["O", 0.7295, 0.9964, 0.952], ["O", 0.6693, 0.1827, 0.8967], ["O", 0.118, 0.0491, 0.7515], ["Ba", 0.5046, 0.3596, 0.8799], ["Nb", 0.5044, 0.1477, 0.5385], ["O", 0.5366, 0.7352, 0.9589], ["O", 0.5785, 0.7853, 0.7995], ["O", 0.3656, 0.8612, 0.9882], ["O", 0.604, 0.0397, 0.8152], ["O", 0.147, 0.8745, 0.6809], ["O", 0.5646, 0.4823, 0.6131], ["O", 0.8485, 0.0719, 0.592], ["O", 0.4656, 0.7565, 0.4863], ["O", 0.3637, 0.7532, 0.6719], ["O", 0.2435, 0.227, 0.9042], ["O", 0.1973, 0.5027, 0.9567], ["Ba", 0.8213, 0.1472, 0.8371], ["O", 0.9533, 0.7346, 0.7848], ["Ba", 0.1421, 0.2676, 0.751], ["O", 0.0531, 0.6642, 0.6411], ["O", 0.256, 0.0544, 0.9607], ["O", 0.9971, 0.1472, 0.8849], ["Nb", 0.5874, 0.4414, 0.5671], ["O", 0.7722, 0.7614, 0.508], ["Nb", 0.0416, 0.8195, 0.6427], ["O", 0.7783, 0.2766, 0.4387], ["O", 0.917, 0.3074, 0.5686], ["O", 0.0373, 0.2608, 0.9559], ["O", 0.6582, 0.7737, 0.429], ["O", 0.7234, 0.2922, 0.7236], ["Nb", 0.5777, 0.9409, 0.7736], ["O", 0.5807, 0.0852, 0.7423], ["O", 0.3915, 0.3867, 0.9821], ["O", 0.0284, 0.0192, 0.4374], ["O", 0.1634, 0.2008, 0.683], ["O", 0.1285, 0.8752, 0.5956], ["Nb", 0.33, 0.8518, 0.7079], ["O", 0.7065, 0.8761, 0.748], ["O", 0.3203, 0.0089, 0.6954], ["Ba", 0.9453, 0.9043, 0.7378], ["Nb", 0.527, 0.6788, 0.8367], ["Ba", 0.3545, 0.7815, 0.9128], ["O", 0.8602, 0.8798, 0.4082], ["O", 0.0014, 0.2613, 0.8098], ["Ba", 0.5367, 0.7071, 0.6234], ["O", 0.2078, 0.2472, 0.4291], ["O", 0.6763, 0.9102, 0.6307], ["Nb", 0.8246, 0.3341, 0.4855], ["Nb", 0.6106, 0.1042, 0.9355], ["O", 0.1582, 0.6613, 0.8943], ["Nb", 0.4434, 0.1279, 0.818], ["Ba", 0.243, 0.0321, 0.4684], ["Nb", 0.0664, 0.2763, 0.5431], ["O", 0.9697, 0.9425, 0.5305], ["O", 0.0855, 0.1292, 0.5685], ["O", 0.475, 0.9346, 0.427], ["Ba", 0.3062, 0.6391, 0.5256], ["O", 0.1653, 0.2344, 0.5008], ["Nb", 0.2271, 0.9831, 0.7824], ["O", 0.5033, 0.6053, 0.7389], ["Nb", 0.6115, 0.7173, 0.7299], ["Nb", 0.016, 0.4115, 0.8251], ["Nb", 0.7307, 0.1361, 0.7259], ["Nb", 0.1793, 0.058, 0.6631], ["Nb", 0.4861, 0.7609, 0.4391], ["O", 0.3785, 0.3884, 0.4038], ["O", 0.9584, 0.5825, 0.8443], ["O", 0.0197, 0.4184, 0.4278], ["O", 0.1301, 0.6229, 0.4052], ["O", 0.4356, 0.1268, 0.4957], ["O", 0.7046, 0.5758, 0.9747], ["O", 0.2423, 0.934, 0.5322], ["O", 0.4359, 0.0371, 0.5701], ["O", 0.4836, 0.3029, 0.5536], ["O", 0.3634, 0.792, 0.5838], ["O", 0.8997, 0.4695, 0.7858], ["O", 0.2855, 0.1479, 0.7988], ["Ba", 0.8112, 0.9641, 0.4798], ["O", 0.7075, 0.3325, 0.5206], ["O", 0.5525, 0.6942, 0.8887], ["O", 0.9945, 0.3729, 0.4986], ["O", 0.6284, 0.1743, 0.9842], ["O", 0.1443, 0.4584, 0.8003], ["O", 0.8728, 0.3939, 0.9872], ["O", 0.6366, 0.1105, 0.4095], ["O", 0.7347, 0.6284, 0.7583], ["O", 0.9369, 0.5221, 0.9184], ["O", 0.881, 0.8626, 0.9863], ["O", 0.7916, 0.0695, 0.6811], ["Nb", 0.3353, 0.0847, 0.9144], ["O", 0.6657, 0.0974, 0.5353], ["O", 0.0526, 0.7065, 0.9649], ["Nb", 0.659, 0.6495, 0.9299], ["O", 0.8745, 0.1871, 0.5095], ["O", 0.485, 0.9964, 0.9237], ["Nb", 0.0823, 0.2569, 0.9059], ["O", 0.14, 0.3916, 0.5657], ["O", 0.6763, 0.5016, 0.9042], ["O", 0.2666, 0.9717, 0.8898], ["O", 0.1459, 0.9218, 0.8187], ["O", 0.7912, 0.704, 0.9107], ["O", 0.4092, 0.9734, 0.789], ["Nb", 0.0821, 0.5892, 0.9303], ["Ba", 0.1673, 0.6926, 0.8169], ["Ba", 0.9576, 0.5106, 0.5989], ["O", 0.4871, 0.8513, 0.7313], ["O", 0.2257, 0.4752, 0.4764], ["O", 0.9116, 0.8618, 0.6043], ["O", 0.4977, 0.5966, 0.4231], ["O", 0.738, 0.5431, 0.561], ["O", 0.8322, 0.1005, 0.7628], ["Nb", 0.8263, 0.5334, 0.877], ["O", 0.6517, 0.7003, 0.6839], ["O", 0.4256, 0.1432, 0.8677], ["Nb", 0.7834, 0.2001, 0.5605], ["Nb", 0.1335, 0.3587, 0.4644], ["Nb", 0.2996, 0.9358, 0.5781], ["O", 0.2663, 0.0487, 0.6207], ["O", 0.6897, 0.2826, 0.5897], ["O", 0.8338, 0.3865, 0.8576]]}, "structure_after_r2scan": {"lattice_angstrom": [[11.361, 0.0, 0.0], [0.0, 11.361, 0.0], [0.0, 0.0, 36.6]], "sites_fractional": [["Ge", 0.9842, 0.9768, 0.3926], ["Ge", 0.2724, 0.2867, 0.3867], ["Ge", 0.0301, 0.5163, 0.3872], ["Ge", 0.2344, 0.7246, 0.3842], ["Ge", 0.5237, 0.0137, 0.3865], ["Ge", 0.7287, 0.2233, 0.3899], ["Ge", 0.4746, 0.4969, 0.3845], ["Ge", 0.7552, 0.7835, 0.3892], ["Ge", 0.1288, 0.3802, 0.3461], ["Ge", 0.3747, 0.1281, 0.3527], ["Ge", 0.1204, 0.8735, 0.3511], ["Ge", 0.3698, 0.6238, 0.3435], ["Ge", 0.6247, 0.3762, 0.3533], ["Ge", 0.8799, 0.1225, 0.3528], ["Ge", 0.6284, 0.8817, 0.3452], ["Ge", 0.8694, 0.6255, 0.3557], ["Ge", 0.9991, 0.2488, 0.3112], ["Ge", 0.249, 0.0003, 0.3125], ["Ge", 0.9958, 0.7466, 0.3123], ["Ge", 0.249, 0.499, 0.3066], ["Ge", 0.5004, 0.2512, 0.3121], ["Ge", 0.7567, 0.0069, 0.3094], ["Ge", 0.5013, 0.752, 0.3091], ["Ge", 0.7508, 0.5002, 0.313], ["Ge", 0.125, 0.125, 0.2716], ["Ge", 0.375, 0.375, 0.2716], ["Ge", 0.125, 0.625, 0.2716], ["Ge", 0.375, 0.875, 0.2716], ["Ge", 0.625, 0.125, 0.2716], ["Ge", 0.875, 0.375, 0.2716], ["Ge", 0.625, 0.625, 0.2716], ["Ge", 0.875, 0.875, 0.2716], ["Ge", 0.0, 0.0, 0.2328], ["Ge", 0.25, 0.25, 0.2328], ["Ge", 0.0, 0.5, 0.2328], ["Ge", 0.25, 0.75, 0.2328], ["Ge", 0.5, 0.0, 0.2328], ["Ge", 0.75, 0.25, 0.2328], ["Ge", 0.5, 0.5, 0.2328], ["Ge", 0.75, 0.75, 0.2328], ["Ge", 0.125, 0.375, 0.194], ["Ge", 0.375, 0.125, 0.194], ["Ge", 0.125, 0.875, 0.194], ["Ge", 0.375, 0.625, 0.194], ["Ge", 0.625, 0.375, 0.194], ["Ge", 0.875, 0.125, 0.194], ["Ge", 0.625, 0.875, 0.194], ["Ge", 0.875, 0.625, 0.194], ["Ge", 0.0, 0.25, 0.1552], ["Ge", 0.25, 0.0, 0.1552], ["Ge", 0.0, 0.75, 0.1552], ["Ge", 0.25, 0.5, 0.1552], ["Ge", 0.5, 0.25, 0.1552], ["Ge", 0.75, 0.0, 0.1552], ["Ge", 0.5, 0.75, 0.1552], ["Ge", 0.75, 0.5, 0.1552], ["Ge", 0.125, 0.125, 0.1164], ["Ge", 0.375, 0.375, 0.1164], ["Ge", 0.125, 0.625, 0.1164], ["Ge", 0.375, 0.875, 0.1164], ["Ge", 0.625, 0.125, 0.1164], ["Ge", 0.875, 0.375, 0.1164], ["Ge", 0.625, 0.625, 0.1164], ["Ge", 0.875, 0.875, 0.1164], ["Ge", 0.9988, 0.0042, 0.0761], ["Ge", 0.2518, 0.2452, 0.0765], ["Ge", 0.0068, 0.4978, 0.078], ["Ge", 0.2498, 0.7471, 0.0766], ["Ge", 0.5021, 0.0025, 0.0769], ["Ge", 0.7456, 0.2483, 0.0761], ["Ge", 0.5017, 0.4974, 0.0772], ["Ge", 0.7487, 0.7497, 0.0788], ["Ge", 0.1281, 0.3699, 0.0373], ["Ge", 0.3798, 0.1254, 0.036], ["Ge", 0.1241, 0.8752, 0.0385], ["Ge", 0.3739, 0.6174, 0.0373], ["Ge", 0.6069, 0.3595, 0.0372], ["Ge", 0.8697, 0.1244, 0.0348], ["Ge", 0.6273, 0.8748, 0.0391], ["Ge", 0.8738, 0.6207, 0.0428], ["Ge", 0.9736, 0.2789, 0.9992], ["Ge", 0.2753, 0.9736, 0.0015], ["Ge", 0.9755, 0.7643, 0.0051], ["Ge", 0.2752, 0.4674, 0.9973], ["Ge", 0.4777, 0.2506, 0.9889], ["Ge", 0.7686, 0.9705, 0.9982], ["Ge", 0.4871, 0.7621, 0.0026], ["Ge", 0.76, 0.4774, 0.0093], ["O", 0.5059, 0.4952, 0.8226], ["Nb", 0.0476, 0.9499, 0.5608], ["O", 0.728, 0.601, 0.8359], ["O", 0.9431, 0.5979, 0.5419], ["O", 0.0466, 0.0112, 0.6515], ["O", 0.318, 0.7635, 0.4228], ["Ba", 0.584, 0.3967, 0.7577], ["Nb", 0.8272, 0.9442, 0.6341], ["O", 0.2456, 0.8013, 0.7475], ["O", 0.445, 0.1936, 0.9402], ["O", 0.4879, 0.5588, 0.5537], ["O", 0.5159, 0.239, 0.8063], ["O", 0.9126, 0.8209, 0.6629], ["O", 0.7822, 0.4797, 0.4841], ["Nb", 0.8353, 0.598, 0.7931], ["O", 0.3616, 0.6913, 0.8416], ["Nb", 0.7966, 0.5907, 0.5241], ["O", 0.0733, 0.3713, 0.8727], ["O", 0.7112, 0.9916, 0.9537], ["O", 0.6493, 0.1621, 0.8923], ["O", 0.1283, 0.0326, 0.7295], ["Ba", 0.4949, 0.3339, 0.8756], ["Nb", 0.5116, 0.1717, 0.529], ["O", 0.5355, 0.723, 0.9581], ["O", 0.566, 0.7568, 0.7995], ["O", 0.3653, 0.8511, 0.9873], ["O", 0.593, 0.0095, 0.8123], ["O", 0.1716, 0.8344, 0.677], ["O", 0.5403, 0.4504, 0.6179], ["O", 0.825, 0.0681, 0.5948], ["O", 0.4644, 0.7533, 0.4841], ["O", 0.3866, 0.7265, 0.6647], ["O", 0.2201, 0.1963, 0.901], ["O", 0.2012, 0.5114, 0.9554], ["Ba", 0.8069, 0.1343, 0.8325], ["O", 0.9384, 0.7121, 0.7801], ["Ba", 0.1357, 0.2617, 0.7469], ["O", 0.0654, 0.6477, 0.6321], ["O", 0.2469, 0.0298, 0.9575], ["O", 0.9695, 0.1335, 0.8841], ["Nb", 0.5645, 0.4269, 0.5714], ["O", 0.7488, 0.736, 0.5128], ["Nb", 0.0644, 0.8024, 0.6375], ["O", 0.7825, 0.2675, 0.4339], ["O", 0.8806, 0.3014, 0.5625], ["O", 0.0292, 0.2544, 0.9546], ["O", 0.6622, 0.7759, 0.4283], ["O", 0.713, 0.2618, 0.7184], ["Nb", 0.5735, 0.905, 0.7708], ["O", 0.5778, 0.0505, 0.7396], ["O", 0.3926, 0.3845, 0.9782], ["O", 0.0488, 0.0194, 0.4323], ["O", 0.1874, 0.2023, 0.68], ["O", 0.1595, 0.8533, 0.5944], ["Nb", 0.3352, 0.8158, 0.7013], ["O", 0.7048, 0.8402, 0.7471], ["O", 0.3348, 0.981, 0.701], ["Ba", 0.9421, 0.8825, 0.731], ["Nb", 0.5142, 0.6488, 0.8356], ["Ba", 0.3481, 0.757, 0.9132], ["O", 0.8624, 0.8832, 0.4077], ["O", 0.9988, 0.2449, 0.8061], ["Ba", 0.5478, 0.6906, 0.6165], ["O", 0.2046, 0.2523, 0.4291], ["O", 0.6976, 0.872, 0.623], ["Nb", 0.8002, 0.3119, 0.483], ["Nb", 0.5939, 0.0921, 0.933], ["O", 0.1399, 0.6587, 0.8931], ["Nb", 0.4375, 0.1009, 0.8119], ["Ba", 0.2442, 0.0426, 0.4681], ["Nb", 0.0349, 0.263, 0.5397], ["O", 0.9691, 0.9134, 0.521], ["O", 0.0518, 0.115, 0.5653], ["O", 0.4758, 0.9332, 0.4249], ["Ba", 0.3113, 0.6318, 0.5241], ["O", 0.1451, 0.2273, 0.4994], ["Nb", 0.2338, 0.9672, 0.7655], ["O", 0.5013, 0.5723, 0.7275], ["Nb", 0.6118, 0.6853, 0.723], ["Nb", 0.0106, 0.3954, 0.8221], ["Nb", 0.7241, 0.1058, 0.7219], ["Nb", 0.1901, 0.0482, 0.6717], ["Nb", 0.4868, 0.7601, 0.4369], ["O", 0.3775, 0.3903, 0.4031], ["O", 0.9478, 0.5654, 0.8409], ["O", 0.0174, 0.424, 0.4258], ["O", 0.1283, 0.6269, 0.4031], ["O", 0.4464, 0.1454, 0.4863], ["O", 0.7015, 0.5607, 0.973], ["O", 0.208, 0.953, 0.5376], ["O", 0.419, 0.0668, 0.5593], ["O", 0.454, 0.3174, 0.5464], ["O", 0.3986, 0.8197, 0.5784], ["O", 0.8898, 0.447, 0.7831], ["O", 0.2921, 0.1301, 0.7835], ["Ba", 0.7816, 0.9358, 0.4809], ["O", 0.6625, 0.2883, 0.5087], ["O", 0.5406, 0.6641, 0.8879], ["O", 0.972, 0.3577, 0.4947], ["O", 0.6213, 0.1882, 0.9774], ["O", 0.136, 0.4488, 0.7972], ["O", 0.8714, 0.3908, 0.988], ["O", 0.6327, 0.1096, 0.4056], ["O", 0.721, 0.5957, 0.7557], ["O", 0.9367, 0.5071, 0.9153], ["O", 0.875, 0.8637, 0.9857], ["O", 0.79, 0.0315, 0.679], ["Nb", 0.3184, 0.0586, 0.91], ["O", 0.6561, 0.0703, 0.5321], ["O", 0.0361, 0.7022, 0.9641], ["Nb", 0.6528, 0.6312, 0.9286], ["O", 0.8584, 0.167, 0.5088], ["O", 0.4723, 0.9799, 0.9192], ["Nb", 0.0625, 0.2397, 0.9037], ["O", 0.1077, 0.3709, 0.5656], ["O", 0.672, 0.4813, 0.9028], ["O", 0.2504, 0.9403, 0.8874], ["O", 0.1324, 0.9262, 0.7998], ["O", 0.7835, 0.6854, 0.9078], ["O", 0.4022, 0.9441, 0.7844], ["Nb", 0.0727, 0.5856, 0.9304], ["Ba", 0.1488, 0.6975, 0.8159], ["Ba", 0.9408, 0.4854, 0.6027], ["O", 0.4897, 0.816, 0.7284], ["O", 0.209, 0.472, 0.4794], ["O", 0.9465, 0.872, 0.5976], ["O", 0.5034, 0.5976, 0.4202], ["O", 0.7214, 0.5144, 0.5652], ["O", 0.8275, 0.0745, 0.7587], ["Nb", 0.8186, 0.5151, 0.8751], ["O", 0.6692, 0.6746, 0.6786], ["O", 0.3992, 0.1178, 0.8605], ["Nb", 0.7667, 0.1699, 0.5591], ["Nb", 0.119, 0.3575, 0.4637], ["Nb", 0.3165, 0.9524, 0.5803], ["O", 0.2874, 0.0214, 0.6268], ["O", 0.6494, 0.256, 0.5802], ["O", 0.8283, 0.3679, 0.8558]]}, "definitions": "The barrier for holes is the channel's valence edge less the insulator's, and that for electrons is the insulator's conduction edge less the channel's. By our own rule, the glass's valence edge passes over one filled level for every 20 anions, which in oxides usually puts it 0.2 to 0.7 eV under the highest, and with nitrogen can put it further. Its conduction edge passes over up to as many empty levels that are spread over fewer than ten atoms.", "run_times": ["r²SCAN and HSE06 on the channel's crystal in our DFT code (8 atoms): 44 s on 16 vCPUs (Intel Xeon).", "melt, quench and vibrations of the glass with PET-MAD, 6 runs (97 atoms): 1,991 to 2,211 s each on 4 vCPUs (AMD EPYC).", "r²SCAN relaxation of the glass in our DFT code, 6 runs (97 atoms): 237 to 617 s each on 16 vCPUs (AMD EPYC, Intel Xeon).", "levels of the glass in our DFT code, once with HSE06 and twice with dielectric-dependent PBE0, 6 runs (97 atoms): 329 to 655 s each on 16 vCPUs (AMD EPYC, Intel Xeon).", "melt and quench of the insulator on the channel with PET-MAD, 10 runs (226 atoms): 561 to 2,130 s each on 16 vCPUs (AMD EPYC, Intel Xeon).", "r²SCAN relaxation of the stack in our DFT code, 10 runs (226 atoms): 341 to 716 s each on 16 vCPUs (AMD EPYC, Intel Xeon)."]}